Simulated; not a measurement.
{"formula": "Cd2Ge2AsP3", "space_group": "C2", "property": "surface energy and band edges", "of": {"face": "(0 0 1)", "termination": "half a plane of As, with Cd at 0.67 Å beneath it as cut"}, "method": {"name": "r²SCAN on a slab, with HSE06 for the band edges that are marked so", "program": "dft", "known_error": "In our tests on ten faces, ionisation energies were on average 0.4 eV off in HSE06 and 0.8 in r²SCAN, and up to 1.1 and 1.7 too low (MgO), and seven faces' affinities 0.3 and 0.4 eV off on average, and up to 0.9 and 1.2; the surface energy is untested."}, "notes": ["The band edges are the crystal's own, and leave out the face's states in the gap.", "The cut leaves half of one plane on each side, and a face that ends in a whole plane can have very different values.", "The cut breaks 5.6 Cd–P (2.58 Å), 2.8 Cd–As (2.64 Å) and 2.8 Ge–As (2.43 Å) bonds per nm², for the two new faces together.", "The slab is bare and stoichiometric. A learned potential (PET-OMat) chose its cut and starting positions, from which r²SCAN relaxed it, with its middle held. A reconstruction may have been missed."], "caution": "Some of these results are doubtful; see the notes after them.", "values": {"surface_energy_J_per_m2": 0.75, "ionisation_energy_eV": 4.7, "electron_affinity_eV": 3.76, "ionisation_energy_hse06_eV": 4.87, "electron_affinity_hse06_eV": 3.52, "gap_at_face_eV": 0.77, "empty_surface_states_below_conduction_bottom_eV": 0.18, "tensile_surface_stress_averaged_over_directions_N_per_m": 2.4, "outer_atoms_move_out_from_slab_middle_A": {"As": -0.33}}, "structure": {"cell": {"a": 12.357, "b": 5.797, "c": 5.834, "beta": 117.71}, "sites": [["Cd", "4c", 0.1293, 0, 0.8706], ["Ge", "4c", 0.1266, 0.4874, 0.3812], ["As", "2a", 0, 0.7151, 0], ["P", "2b", 0, 0.2738, 0.5], ["P", "4c", 0.2495, 0.2395, 0.2846]], "relaxed_in": "r²SCAN", "starting_structure": "a calculated one from the Open Quantum Materials Database", "slab": {"atoms": 64, "thickness_A": 20.7, "surface_cell": {"a": 5.8, "b": 12.36, "gamma": 90.0}}}, "ground_state": {"method": "r²SCAN", "program": "dft", "energy_above_hull_meV_per_atom": 3, "magnetic_order": "none"}, "notes_on_the_results": {"notes": ["Relaxing forms new As–P bonds of 2.45 Å.", "It moves As atoms by up to 1.2 Å, so the values are of a face that has rearranged, and may no longer end as it was cut.", "Another cut of this face gives 0.72 J/m², as the mean of its two sides.", "Another cut of this face, which the learned potential puts about as low or lower, wasn't calculated to the end or failed a check.", "The remaining notes are on the crystal's structure and ground state.", "At its size, the gap in r²SCAN is typically 20 to 40% too narrow, by our tests, and can be under half the real one."]}, "run_times": {"this_property": ["The learned potential PET-OMat, first guess at the structure, which DFT may not use (8 atoms): 10 s on 4 vCPUs (AMD EPYC).", "The learned potential PET-OMat, screening and relaxations of candidate slabs, 3 runs (at most 128 atoms): from 64 s (1 face) to 7.2 min (15 faces) on 16 vCPUs (AMD EPYC), summing to 9.4 min.", "r²SCAN single point, 35 runs: from 15 s (16 atoms, 105 k-points) to 5.1 min (64 atoms, 48 k-points, cell with vacuum) on 16 vCPUs, summing to 41 min.", "r²SCAN single point, 5 runs: from 17 s (8 atoms, 175 k-points) to 38 s (24 atoms, 9 k-points, cell with vacuum) on 4 vCPUs (AMD EPYC), summing to 2.5 min.", "r²SCAN relaxation in a fixed cell, 12 runs (cell with vacuum): from 35 s (24 atoms, 16 k-points, 5 steps) to 3.2 min (64 atoms, 12 k-points, 7 steps) on 16 vCPUs (AMD EPYC), summing to 16 min.", "r²SCAN single point with band energies, 6 runs (cell with vacuum): from 86 s (40 atoms, 25 k-points, bands at 20 k-points) to 3.4 min (64 atoms, 15 k-points, bands at 22 k-points) on 16 vCPUs (AMD EPYC), summing to 14 min.", "r²SCAN single point with band energies, 2 runs (8 atoms, bands at 1 k-point): 10 s (75 k-points) and 12 s (5×5×5 k-mesh) on 4 vCPUs (AMD EPYC).", "HSE06 single point with band energies (8 atoms, 75 k-points, bands at 3 k-points): 29 s on 16 vCPUs (Intel Xeon).", "HSE06 single point, 4 runs (cell with vacuum): from 6.9 min (24 atoms, 9 k-points) to 42 min (48 atoms, 6 k-points) on 16 vCPUs (AMD EPYC), summing to 96 min.", "HSE06 single point (48 atoms, 6 k-points, cell with vacuum): 32 min on 32 vCPUs (AMD EPYC).", "HSE06 single point, unfinished (48 atoms, 6 k-points, cell with vacuum): 5.0 h on 16 vCPUs (AMD EPYC).", "Together these used 144 vCPU-hours.", "These runs were for 8 cuts of its faces together."]}}